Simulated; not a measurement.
{"formula": "CaPu2B10O19", "space_group": "C2", "property": "relaxed structure and formation energy", "method": {"name": "r²SCAN+U (U = 1 eV on Pu)", "program": "dft", "known_error": "On 18 oxides and halides of Np and Pu in our tests, each left out of the fit of its elements' energies, it missed measured formation enthalpies by 0.04 eV per atom on average, but, partly against estimated enthalpies, it put some halides 0.05 to 0.27 too low."}, "notes": ["A learned potential took the relaxation's first steps, and DFT finished it. No distortion of lower symmetry was looked for, except any that an order of spins or orbitals brings, so the crystal may be unstable against one.", "The values with spin–orbit coupling rest on a further run, with no atom moved and the spins started along c. All the others leave it out.", "The hull is built from a list of measured and predicted phases of these elements, in the same method. Most of those were relaxed by a learned potential and then loosely by DFT, which in a few left the potential's cell as it was.", "The energies of the metals with a U, and of O₂, F₂ and Cl₂, each have a shift that is fitted to measured formation enthalpies.", "The density takes Pu's mass number as 244.", "A label such as B1 counts that element's sites, in the structure's order.", "The formation energy is relative to fcc Ca, Pu's fitted energy, α-rhombohedral B and O₂'s fitted energy.", "Our list of phases has no other structure of this formula, so none was compared.", "The moments on plutonium are the spins alone, without the orbital moment, which opposes the spin and is usually as large or larger. The real moments on plutonium, and their order, may be quite different, or they may vanish. With five 5f electrons plutonium's real moment is about 1 μB at most, and with six it is zero, so a larger spin here doesn't mean a larger real moment.", "Plutonium has no stable isotope, so this crystal is radioactive.", "The formation energy isn't corrected for spin–orbit coupling.", "In our tests on NpO₂ and PuO₂, the gap in r²SCAN+U was 0.9 to 1.4 eV too narrow (against the measured gaps in McCleskey et al., J. Appl. Phys. 113, 013515, 2013).", "With spin–orbit coupling a gap in r²SCAN+U is usually too narrow, so it needn't be nearer the real one than the gap without.", "r²SCAN+U can choose the wrong magnetic order, or give one to a crystal that really has none."], "caution": "Some of these results are doubtful; see the notes after them.", "values": {"formation_energy_eV_per_atom": -2.947, "energy_above_hull_meV_per_atom": 0, "band_gap_eV": 1.86, "gap_is_direct": true, "least_direct_gap_eV": 1.86, "density_g_per_cm3": 4.82, "volume_Å3_per_atom": 10.12, "magnetic_order": "ferromagnetic", "kind_of_order_is_decided_in_this_method": false, "net_moment_μB_per_formula_unit": 10.0, "band_gap_with_spin_orbit_eV": 1.71, "dimensions_of_bonding": 3, "is_polar": true, "nearest_neighbours_Å": {"B–O": 1.34, "Pu–O": 2.24, "Ca–O": 2.33}, "neighbours": {"Ca": "8 O at 2.33 to 2.65 Å", "Pu": "10 O at 2.24 to 2.85 Å [1 more O at 3.38 Å]", "B1 and B5": "3 O at 1.34 to 1.40 Å", "B2, B3 and B4": "4 O at 1.44 to 1.52 Å", "O1, O3 and O8": "2 B at 1.38 to 1.52 Å (118 to 142° apart) and 2 Pu at 2.64 to 2.85 Å", "O2": "2 B at 1.46 Å (118° apart), 1 Ca at 2.34 Å and 1 Pu at 2.73 Å", "O4, O5 and O10": "2 B at 1.35 to 1.50 Å (113 to 122° apart) and 1 Pu at 2.49 to 2.58 Å", "O6 and O7": "2 B at 1.38 to 1.47 Å (120 to 123° apart) and 1 Ca at 2.33 to 2.45 Å", "O9": "1 B at 1.34 Å, 1 Pu at 2.24 Å and 1 Ca at 2.65 Å"}, "shortest_distances_of_other_pairs_Å": {"Ca–B": 2.88, "Pu–B": 3.03, "Ca–Pu": 3.92}, "lowest_mixture_of_other_formulas": [{"formula": "PuB3O6", "space_group": "P2_1/c", "share_of_atoms": 0.625, "formation_energy_eV_per_atom": -2.964, "structure_is_by_analogy": true}, {"formula": "CaB4O7", "space_group": "P2_1/c", "share_of_atoms": 0.375, "formation_energy_eV_per_atom": -2.888, "structure_is_from": "the Materials Project"}], "energy_above_that_mixture_meV_per_atom": -12}, "structure": {"cell": {"a": 10.935, "b": 6.529, "c": 9.072, "beta": 91.57}, "sites": [["Ca", "2a", 0, 0.0064, 0], ["Pu", "4c", 0.16, 0.1969, 0.6432], ["B", "4c", 0.0411, 0.5139, 0.3407], ["B", "4c", 0.0692, 0.8838, 0.3742], ["B", "4c", 0.113, 0.7535, 0.771], ["B", "4c", 0.1753, 0.2048, 0.2931], ["B", "4c", 0.2327, 0.2126, 0.0278], ["O", "2b", 0, 0.9573, 0.5], ["O", "4c", 0.0128, 0.9002, 0.7549], ["O", "4c", 0.0721, 0.3126, 0.3705], ["O", "4c", 0.0712, 0.5445, 0.7213], ["O", "4c", 0.115, 0.6686, 0.3881], ["O", "4c", 0.1453, 0.1935, 0.1364], ["O", "4c", 0.1471, 0.7446, 0.9285], ["O", "4c", 0.1818, 0.0025, 0.3636], ["O", "4c", 0.1923, 0.1904, 0.888], ["O", "4c", 0.214, 0.8208, 0.6812]], "relaxed_in": "r²SCAN+U (U = 1 eV on Pu)", "before_relaxation": {"source": "a guess, made by putting other elements into another crystal's structure, and relaxing or resizing it with learned potentials", "space_group": "C2", "cell": {"a": 10.964, "b": 6.544, "c": 9.055, "beta": 91.63}, "sites": [["Ca", "2a", 0, 0, 0], ["Pu", "4c", 0.1612, 0.1906, 0.6426], ["B", "4c", 0.0384, 0.5142, 0.34], ["B", "4c", 0.0689, 0.8835, 0.3737], ["B", "4c", 0.116, 0.7541, 0.7686], ["B", "4c", 0.1722, 0.2058, 0.2931], ["B", "4c", 0.2317, 0.2112, 0.0269], ["O", "2b", 0, 0.9519, 0.5], ["O", "4c", 0.0159, 0.902, 0.7534], ["O", "4c", 0.0679, 0.3118, 0.3674], ["O", "4c", 0.076, 0.5472, 0.7145], ["O", "4c", 0.1159, 0.6677, 0.3809], ["O", "4c", 0.1447, 0.1885, 0.1348], ["O", "4c", 0.1489, 0.7434, 0.9277], ["O", "4c", 0.1804, 0.006, 0.3668], ["O", "4c", 0.1925, 0.1908, 0.8856], ["O", "4c", 0.218, 0.8261, 0.6816]]}}, "notes_on_the_results": {"notes": ["The lowest orders that were compared lie within 1 meV per magnetic atom of each other, so in this method the crystal would order only below about 10 K, if at all, unless other pairs of spins couple more strongly.", "Through its 8 O, Ca shares edges with 2 Pu and 4 B, and corners with 6 B. Through its 10 O, Pu shares a face with 1 Pu, edges with 1 Ca and 6 B, and corners with 2 Pu and 7 B. Through its 3 to 4 O, each B shares edges with 0 to 1 Ca and 0 to 3 Pu, and corners with 0 to 1 Ca, 0 to 3 Pu and 2 to 4 B (B–O–B 113 to 142°).", "The relaxed crystal is itself among the listed phases, one built by analogy with a form of CaPr₂B₁₀O₁₉.", "The magnetic order is undecided, since the lowest states are too close to rank with confidence.", "Occupations of the f shells' natural orbitals, out of 1 for each spin, with U = 1 eV on Pu: Pu, majority 1.00, 0.99 × 4, 0.05 × 2 and minority 0.04 × 2, 0.03, 0.02, 0.01 × 3. These 5f orbitals are found without spin–orbit coupling, which would mix them, so the real states are combinations of them.", "The electrons with a U may settle in several states, and this is the lowest that a search found in this cell.", "The band gap is direct, at the zone-boundary point k = (0, 0, 0.5). Both edges of the gap belong to the majority spin. The conduction bands are as low at Γ, to within 0.01 eV. Here k is in the reciprocal axes of the conventional cell."]}, "run_times": {"relaxation_and_ground_state": ["The learned potential PET-OMat, first guess at the structure, which DFT may not use (32 atoms): 10 s on 4 vCPUs (Intel Xeon).", "r²SCAN+U single point, 14 runs (spin-polarised): from 32 s (32 atoms, 32 k-points, light settings) to 7.9 min (64 atoms, 60 k-points) on 16 vCPUs, summing to 33 min.", "r²SCAN+U single point, 2 runs (32 atoms, 18 k-points, spin-polarised, light settings): 62 to 63 s each on 4 vCPUs (Intel Xeon).", "r²SCAN+U search for the lowest filling of the orbitals, 2 runs (32 atoms, 9 k-points, spin-polarised, light settings): 79 s to 2.2 min each on 4 vCPUs (Intel Xeon).", "r²SCAN+U relaxation (32 atoms, 36 k-points, spin-polarised, 9 steps): 7.5 min on 16 vCPUs (Intel Xeon).", "r²SCAN+U single point with band energies, 3 runs (32 atoms, spin-polarised): from 50 s (18 k-points, bands at 13 k-points) to 4.5 min (120 k-points, bands at 35 k-points) on 16 vCPUs (Intel Xeon), summing to 9.2 min.", "r²SCAN+U+SOC single point with band energies, 2 runs (32 atoms, 18 k-points): 2.5 min (bands at 13 k-points) and 45 min (with a search for the band edges over many further k-points) on 16 vCPUs.", "Together these used 26 vCPU-hours."]}}